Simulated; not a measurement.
{"formula": "Sr4Ti3O10", "space_group": "I4/mmm", "property": "lattice thermal conductivity", "of": {"temperature_K": 300}, "method": {"name": "the phonons' Boltzmann equation by relaxation times, with three-phonon and isotope scattering, and wave-like tunnelling between branches, on forces from r²SCAN", "program": "The DFT code and phono3py 4.13, with our own scripts for the force constants", "known_error": "In our tests near 300 K, some in PBEsol, crystals that were too anharmonic for this method or had imaginary modes came out at 0.3 to 4 times the measured value."}, "notes": ["The crystal is taken as perfectly ordered, and any mixing of its elements on one kind of site, as in a solid solution, would usually lower the conductivity, and greatly if their masses differ widely.", "Wavevectors q are in the reciprocal axes of the conventional cell.", "The remaining notes are on the crystal's structure and ground state.", "The gap in r²SCAN is typically 20 to 30% too narrow, by our tests."], "caution": "Some of these results are doubtful; see the notes after them.", "structure": {"cell": {"a": 3.905, "c": 28.146}, "sites": [["Sr", "4e", 0, 0, 0.2976], ["Sr", "4e", 0, 0, 0.4315], ["Ti", "2a", 0, 0, 0], ["Ti", "4e", 0, 0, 0.1401], ["O", "4c", 0, 0.5, 0], ["O", "4e", 0, 0, 0.0694], ["O", "4e", 0, 0, 0.2093], ["O", "8g", 0, 0.5, 0.1389]], "relaxed_in": "r²SCAN", "starting_structure": "a calculated one from the Materials Project"}, "values": {"conductivity_W_per_m_K": null}, "ground_state": {"method": "r²SCAN", "program": "dft", "energy_above_hull_meV_per_atom": 0, "magnetic_order": "none"}, "notes_on_the_results": {"notes": ["The conductivity isn't settled, since the fitted force constants give imaginary phonons, among them one of 7i cm⁻¹ at q = (1/2, 1/2, 0) (in the Brillouin zone of I4/mmm), with 100% of its kinetic energy on O, which may be the fit's error or a real instability.", "With the imaginary modes simply left out, phono3py gives 4.5 W/(m K) at 300 K, as a mean over directions, with principal values from 2.5 to 5.5. That is by relaxation times and tunnelling, and without four-phonon scattering. It may be far off, and counts as no value. In our test in DFT, five real crystals with modes of up to 110i cm⁻¹ came out at 0.3 to 1.9 times their measured conductivities.", "In its harmonic spectrum, by frozen waves, a mode at Γ or on the zone's boundary is too soft, beside the calculation's noise, to be sure of its frequency or that it's real."]}, "run_times": {"this_property": ["Drawing of randomly displaced supercells: 1 s on 4 vCPUs (Intel Xeon).", "r²SCAN single point, 50 runs: from 10 s (85 atoms, 3 k-points) to 51 s (85 atoms, 4 k-points) on 16 vCPUs, summing to 15 min.", "r²SCAN single point, 22 runs: from 15 s (51 atoms, 4 k-points) to 61 s (68 atoms, 4 k-points) on 4 vCPUs, summing to 10 min.", "r²SCAN DFPT permittivity and Born charges with their ground state (17 atoms, 81 k-points, 200-point k-mesh for the field's response in a reduced basis): 2.3 min on 16 vCPUs (AMD EPYC).", "phono3py, harmonic phonons, after a fit of force constants to given forces (17 atoms, 486 q-points): 86 s on 16 vCPUs (Intel Xeon).", "phono3py, phonon Boltzmann transport by relaxation times with three-phonon scattering, after a fit of force constants to given forces (17 atoms, 486 q-points): 4.7 min on 16 vCPUs (Intel Xeon).", "Together these used 7.1 vCPU-hours."]}}